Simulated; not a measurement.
{"formula": "GdTiO3", "space_group": "Pnma", "property": "thermal expansion", "method": {"name": "the quasi-harmonic approximation to first order (Grüneisen's relation), by finite displacements in r²SCAN+U", "program": "The DFT code for the forces and stresses, with our own scripts for the phonons and their sums", "known_error": "In our test of r²SCAN on 31 insulators without moments, mostly simple and all bonded in three dimensions, the mean coefficient near 300 K was typically 9% from the measured one, and nine in ten were within 20%, while the seven whose axes were compared, all uniaxial, were typically 1 × 10⁻⁶/K off along an axis and 4 at worst, which a crystal that expands more may exceed."}, "notes": ["The phonons are frozen waves at 4 special wavevectors, in supercells of up to 40 atoms, with the crystal pulled and pushed by up to 0.8%.", "The modes and the stiffness are kept as at 0 K, so above 300 K a real crystal's coefficient usually rises further than these do.", "The full quasi-harmonic approximation, which lets the crystal soften as it swells, tends to overshoot in insulators. Here the full approximation takes each frequency as a straight line in the strain. In our test on seven cubic crystals, a fifth to a third of its rise over the first-order value came from that simplification.", "The listed modes are at the volume of 0 K, and their Grüneisen parameters are for pressure from all sides. A single mode's is less sure than a group's, above all at a low frequency.", "Left out are defects, melting and other changes of phase, and any anharmonicity beyond the modes' shift with strain.", "The spins are held in their order of 0 K at every temperature, so the change of volume as that order is lost, as in Invar, is left out too, as is their heat capacity.", "Heat's excitation of an ion's low-lying d or f levels isn't calculated, so where such levels are unequally filled the axes can be far off.", "A mean coefficient is over the directions, and at one temperature unless a range is named. The bulk moduli are Reuss's bound. Those at 0 and 300 K are the static lattice's at those temperatures' volumes, so they have only the softening that comes from swelling. The modes are grouped by frequency, and their Grüneisen parameters are weighted by heat capacity. Those, the thermal pressures and any compliances are at the volume of 0 K with zero-point motion, and the mean coefficient is the thermal pressure over three times the modulus there.", "Wavevectors q are in the reciprocal axes of the conventional cell.", "The remaining notes are on the crystal's structure and ground state.", "In our tests on oxides, the gap in r²SCAN with a U missed measured ones by 0.5 eV on average, and was about as often too wide as too narrow.", "r²SCAN+U can choose the wrong magnetic order, or give one to a crystal that really has none."], "caution": "Some of these results are doubtful; see the notes after them.", "values": {"mean_linear_expansion_at_300_K_1e-6_per_K": 8.8, "expansion_by_axis_at_300_K_1e-6_per_K": {"a": -0.6, "b": 14.5, "c": 12.5}, "thermal_pressure_by_axis_at_300_K_MPa_per_K": {"a": 3.9, "b": 5.2, "c": 5.0}, "compliances_at_0_K_per_TPa": {"S11": 6.55, "S22": 5.57, "S33": 5.34, "S12": -2.59, "S13": -2.59, "S23": -0.8}, "mean_linear_expansion_by_temperature_1e-6_per_K": {"100 K": 3.7, "200 K": 7.2, "300 K": 8.8, "400 K": 9.6, "500 K": 10.0, "700 K": 10.3, "1000 K": 10.6, "1300 K": null}, "mean_linear_expansion_from_300_to_1000_K_1e-6_per_K": 10.1, "fully_quasi_harmonic_expansion_at_300_K_1e-6_per_K": 9.2, "mean_gruneisen_parameter_at_300_K": 1.72, "mean_frequency_by_third_of_the_modes_cm-1": {"lowest": 148, "middle": 320, "highest": 499}, "gruneisen_parameter_by_third_of_the_modes": {"lowest": 1.9, "middle": 1.6, "highest": 1.6}, "part_of_mean_expansion_by_third_of_the_modes_1e-6_per_K": {"lowest": 3.8, "middle": 2.8, "highest": 2.2}, "thermal_pressure_at_300_K_MPa_per_K": 4.8, "zero_point_swelling_percent_of_volume": 0.71, "volume_at_300_K_Å3_per_atom": 12.0, "density_at_300_K_g_per_cm3": 7.01, "static_bulk_modulus_GPa": 187, "bulk_modulus_at_0_K_GPa": 182, "bulk_modulus_at_300_K_GPa": 179, "heat_capacity_at_constant_pressure_at_300_K_J_per_K_mol_atoms": 20.3, "specific_heat_at_300_K_J_per_g_K": 0.401, "calculated_wavevectors": [{"at": "q = (0, 1/2, 0)", "percent_of_zone": 25.0, "modes_as_cm-1_and_gruneisen_parameter": [[67, 1.6], [67, 1.6], [72, 0.9], [72, 0.9], [98, 3.2], [98, 3.2], [104, 2.1], [104, 2.1], [115, 2.9], [115, 2.9], [137, 1.9], [137, 1.9], [173, 2.29], [173, 2.29], [196, 1.96], [196, 1.96], [227, 1.77], [227, 1.77], [257, 1.92], [257, 1.92], [266, 1.42], [266, 1.42], [280, 1.33], [280, 1.33], [296, 0.89], [296, 0.89], [299, 1.56], [299, 1.56], [313, 1.83], [313, 1.83], [331, 1.15], [331, 1.15], [343, 1.26], [343, 1.26], [353, 1.91], [353, 1.91], [359, 1.81], [359, 1.81], [378, 1.46], [378, 1.46], [417, 2.95], [417, 2.95], [427, 1.55], [427, 1.55], [447, 1.17], [447, 1.17], [476, 2.19], [476, 2.19], [485, 1.53], [485, 1.53], [493, 1.33], [493, 1.33], [508, 1.39], [508, 1.39], [510, 1.21], [510, 1.21], [623, 1.27], [623, 1.27], [639, 1.67], [639, 1.67]]}, {"at": "q = (1/2, 1/2, 0)", "percent_of_zone": 25.0, "modes_as_cm-1_and_gruneisen_parameter": [[79, 2.9], [79, 2.9], [79, 2.9], [79, 2.9], [94, 2.1], [94, 2.1], [94, 2.1], [94, 2.1], [127, 1.5], [127, 1.5], [127, 1.5], [127, 1.5], [207, 2.41], [207, 2.41], [207, 2.41], [207, 2.41], [240, 1.82], [240, 1.82], [240, 1.82], [240, 1.82], [264, 1.65], [264, 1.65], [264, 1.65], [264, 1.65], [288, 1.4], [288, 1.4], [288, 1.4], [288, 1.4], [320, 1.36], [320, 1.36], [320, 1.36], [320, 1.36], [342, 2.58], [342, 2.58], [342, 2.58], [342, 2.58], [372, 1.14], [372, 1.14], [372, 1.14], [372, 1.14], [391, 1.66], [391, 1.66], [391, 1.66], [391, 1.66], [458, 1.85], [458, 1.85], [458, 1.85], [458, 1.85], [498, 1.79], [498, 1.79], [498, 1.79], [498, 1.79], [516, 1.06], [516, 1.06], [516, 1.06], [516, 1.06], [631, 1.41], [631, 1.41], [631, 1.41], [631, 1.41]]}, {"at": "q = (0, 1/2, 1/2)", "percent_of_zone": 25.0, "modes_as_cm-1_and_gruneisen_parameter": [[84, 1.9], [84, 1.9], [92, 1.9], [92, 1.9], [94, 0.4], [94, 0.4], [101, 2.2], [101, 2.2], [105, 2.2], [105, 2.2], [120, 1.8], [120, 1.8], [209, 2.12], [209, 2.12], [217, 2.55], [217, 2.55], [237, 1.57], [237, 1.57], [238, 1.85], [238, 1.85], [252, 2.37], [252, 2.37], [267, 1.72], [267, 1.72], [278, 1.58], [278, 1.58], [283, 0.93], [283, 0.93], [330, 1.42], [330, 1.42], [338, 0.91], [338, 0.91], [346, 1.5], [346, 1.5], [351, 1.69], [351, 1.69], [366, 1.45], [366, 1.45], [368, 2.8], [368, 2.8], [406, 1.76], [406, 1.76], [408, 2.99], [408, 2.99], [433, 1.51], [433, 1.51], [445, 1.24], [445, 1.24], [493, 1.82], [493, 1.82], [500, 2.0], [500, 2.0], [511, 1.12], [511, 1.12], [536, 1.04], [536, 1.04], [629, 1.3], [629, 1.3], [636, 1.28], [636, 1.28]]}, {"at": "q = (1/2, 1/2, 1/2)", "percent_of_zone": 25.0, "modes_as_cm-1_and_gruneisen_parameter": [[85, 1.5], [85, 1.5], [85, 1.5], [85, 1.5], [94, 1.8], [94, 1.8], [94, 1.8], [94, 1.8], [125, 1.3], [125, 1.3], [125, 1.3], [125, 1.3], [212, 1.53], [212, 1.53], [212, 1.53], [212, 1.53], [228, 1.38], [228, 1.38], [228, 1.38], [228, 1.38], [244, 1.82], [244, 1.82], [244, 1.82], [244, 1.82], [297, 1.53], [297, 1.53], [297, 1.53], [297, 1.53], [311, 1.69], [311, 1.69], [311, 1.69], [311, 1.69], [374, 2.19], [374, 2.19], [374, 2.19], [374, 2.19], [382, 1.49], [382, 1.49], [382, 1.49], [382, 1.49], [392, 1.6], [392, 1.6], [392, 1.6], [392, 1.6], [452, 2.31], [452, 2.31], [452, 2.31], [452, 2.31], [490, 1.81], [490, 1.81], [490, 1.81], [490, 1.81], [522, 0.83], [522, 0.83], [522, 0.83], [522, 0.83], [622, 1.38], [622, 1.38], [622, 1.38], [622, 1.38]]}]}, "structure": {"cell": {"a": 5.747, "b": 7.658, "c": 5.39}, "sites": [["Gd", "4c", 0.0733, 0.25, 0.4778], ["Ti", "4a", 0, 0, 0], ["O", "4c", 0.4643, 0.25, 0.6157], ["O", "8d", 0.1921, 0.5551, 0.6933]], "relaxed_in": "r²SCAN+U (U = 1.4 eV on Ti)", "starting_structure": "a calculated one from the Materials Project"}, "ground_state": {"method": "r²SCAN+U", "program": "dft", "energy_above_hull_meV_per_atom": 0, "magnetic_order": "ferrimagnetic"}, "notes_on_the_results": {"notes": ["As a check, a set that samples the zone more coarsely (2 special wavevectors, in supercells of up to 40 atoms) gives a mean coefficient of 9.0 × 10⁻⁶/K and a mean Grüneisen parameter of 1.76, both at 300 K. Along an axis the two sets' coefficients differ by up to 2.0 × 10⁻⁶/K. Both sets were chosen by the learned potential PET-OMat, which gives 9.8 × 10⁻⁶/K for the mean coefficient at 300 K, on a structure that the potential relaxed and DFT didn't.", "By 1300 K its length along an axis has changed by over 1.7%, beyond which this first-order theory isn't trusted. At face value, and if the crystal stays solid, its mean coefficient is 10.6 × 10⁻⁶/K at 1300 K, which isn't counted as a result.", "In the coarser set of wavevectors, the Grüneisen parameters of the groups of modes differ by up to 0.13, and their mean frequencies by up to 1%.", "No mode at these wavevectors has a negative Grüneisen parameter.", "In DFT the crystal has no imaginary mode at the wavevectors that were calculated for these numbers, near the volume that zero-point motion gives it. It is stable throughout the zone in the learned potential PET-OMat, on a structure that the potential relaxed and DFT didn't.", "A separate calculation of its harmonic spectrum, by frozen waves, found no imaginary mode at its own wavevectors.", "The remaining notes are on the crystal's structure and ground state.", "The lowest calculated mixture of competing phases rests on the fitted energy of Ti, with which that metal's compounds are usually off by 0.1 eV for each of its atoms, and seldom by over 0.3. Alloys and other metal-rich compounds of Ti are left out in r²SCAN+U, and one of them might lower the mixture."]}, "run_times": {"this_property": ["The learned potential PET-OMat, relaxation, and quasi-harmonic phonons in supercells (20-atom unit cell): 8.5 min on 4 vCPUs (AMD EPYC).", "r²SCAN+U single point, 27 runs (20 atoms, 96 k-points, spin-polarised): 38 to 56 s each on 4 vCPUs (AMD EPYC), summing to 20 min.", "r²SCAN+U single point, 309 runs (spin-polarised): from 13 s (20 atoms, 96 k-points) to 3.0 min (40 atoms, 4×4×4 k-mesh) on 16 vCPUs, summing to 9.4 h.", "Together these used 152 vCPU-hours."]}}